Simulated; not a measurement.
{"formula": "TiTa2Au", "space_group": "P4mm", "property": "Bader charges", "method": {"name": "r²SCAN, with Bader's analysis of the density", "program": "our DFT code", "known_error": "In our tests on over 100 crystals, our DFT code's and VASP's mean charges of an element differed by 0.01 e in the median, and by about 0.3 e at most, in perchlorates, where our DFT code's match a calculation with all the electrons."}, "notes": ["Sites are numbered by element in the order of the structure's list, and are given only where an element's atoms differ by 0.05 e or more.", "A Bader charge is not an oxidation state: in a salt it's usually smaller, and in an alloy it also counts how the atoms share the space.", "Our own script averages the atoms' charges, and gives any maximum of the density on a bond between two like atoms of a non-metal or metalloid to those atoms.", "Electrons between the atoms, as in an electride, count as an atom's unless the density has a maximum there.", "The values leave out spin–orbit coupling."], "structure": {"cell": {"a": 3.326, "c": 6.294}, "sites": [["Ti", "1a", 0, 0, 0], ["Ta", "1a", 0, 0, 0.4833], ["Ta", "1b", 0.5, 0.5, 0.2439], ["Au", "1b", 0.5, 0.5, 0.7518]], "relaxed_in": "r²SCAN", "starting_structure": "a calculated one from the Alexandria database"}, "values": {"mean_charges_e": {"Ti": 1.17, "Ta": 0.15, "Au": -1.46}, "charges_of_unlike_sites_e": {"Ta1": 0.49, "Ta2": -0.2}, "mean_basin_volumes_Å3": {"Ti": 11.0, "Ta": 17.8, "Au": 22.9}}, "ground_state": {"method": "r²SCAN", "program": "our DFT code", "energy_above_hull_meV_per_atom": 100, "magnetic_order": "none"}, "run_times": {"this_property": ["Our DFT code, r²SCAN single point with Bader charges (4 atoms, 3,072 k-points): 43 s on 4 vCPUs (Intel Xeon)."]}}